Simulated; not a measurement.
{"formula": "C14H12BNO8", "space_group": "P-1", "property": "refractive index and optical absorption", "method": {"name": "r²SCAN+rVV10 by independent particles, moved to HSE06's gap, without excitons, local fields, phonons or spin–orbit coupling", "program": "dft", "known_error": "In our tests on three crystals of molecules or rare-gas atoms the refractive index was 6 to 9% too high, partly because their relaxed cells are denser than the measured ones."}, "notes": ["Local fields, which are strong in a molecule or a molecular ion, would lower the index most along its bonds, and can halve the birefringence, though they hardly changed a carbonate's.", "The onsets rest on HSE06's gap, which is too narrow in such crystals, and leave out excitons, which lower a real edge and so take back much of that error, or reverse it. In our two tests, that gap lay 0.3 and 0.4 eV above the measured edge of absorption.", "Coordinates of k are in the reciprocal axes of the conventional cell.", "The remaining notes are on the crystal's structure and ground state.", "In a crystal of molecules, the gap in r²SCAN+rVV10 was typically 35 to 45% narrower than by G₀W₀ in our tests."], "structure": {"cell": {"a": 6.693, "b": 8.505, "c": 12.314, "alpha": 90.4, "beta": 102.98, "gamma": 97.31}, "sites": [["C", "2i", 0.0064, 0.0334, 0.2631], ["C", "2i", 0.0323, 0.1272, 0.3704], ["C", "2i", 0.0619, 0.2909, 0.5735], ["C", "2i", 0.1095, 0.7053, 0.5146], ["C", "2i", 0.1227, 0.7854, 0.6155], ["C", "2i", 0.2034, 0.1241, 0.4581], ["C", "2i", 0.1978, 0.3151, 0.9441], ["C", "2i", 0.2192, 0.2059, 0.559], ["C", "2i", 0.2624, 0.4399, 0.0225], ["C", "2i", 0.2813, 0.6166, 0.5055], ["C", "2i", 0.2893, 0.1259, 0.0779], ["C", "2i", 0.3403, 0.4002, 0.1327], ["C", "2i", 0.3524, 0.2433, 0.1607], ["C", "2i", 0.4035, 0.1991, 0.6517], ["H", "2i", 0.0738, 0.3535, 0.652], ["H", "2i", 0.1339, 0.3319, 0.8568], ["H", "2i", 0.1564, 0.7424, 0.8529], ["H", "2i", 0.1724, 0.0729, 0.9098], ["H", "2i", 0.2559, 0.7803, 0.6832], ["H", "2i", 0.2952, 0.0007, 0.0909], ["H", "2i", 0.3262, 0.0577, 0.4496], ["H", "2i", 0.3279, 0.8929, 0.3193], ["H", "2i", 0.3845, 0.483, 0.4127], ["H", "2i", 0.3941, 0.4926, 0.1976], ["H", "2i", 0.3901, 0.7304, 0.1285], ["H", "2i", 0.4111, 0.2128, 0.2461], ["B", "2i", 0.2465, 0.6151, 0.9828], ["O", "2i", 0.1198, 0.9287, 0.2557], ["O", "2i", 0.1379, 0.9367, 0.8169], ["O", "2i", 0.1599, 0.631, 0.8736], ["O", "2i", 0.2626, 0.5442, 0.4088], ["O", "2i", 0.3155, 0.7454, 0.0522], ["O", "2i", 0.4254, 0.2663, 0.7428], ["O", "2i", 0.4301, 0.6123, 0.5852], ["O", "2i", 0.4641, 0.886, 0.3761], ["N", "2i", 0.2136, 0.165, 0.9729]], "relaxed_in": "r²SCAN+rVV10", "starting_structure": "a measured one from the Crystallography Open Database"}, "values": {"refractive_index_at_long_wavelengths": 1.74, "electronic_permittivity": 3.02, "refractive_index_at_589_nm": 1.78, "refractive_index_at_589_nm_by_polarisation": {"at 45° from a": 1.56, "at 33° from b": 1.86, "at 33° from c": 1.9}, "birefringence_at_long_wavelengths": 0.316, "birefringence_at_589_nm": 0.346, "abbe_number": 24, "onset_of_direct_absorption_at_1_per_μm_eV": 4.65, "onset_above_band_gap_eV": 0.05, "onset_of_direct_absorption_at_10_per_μm_eV": 4.82, "direct_absorption_at_589_nm_per_μm": 0, "efficiency_of_an_ideal_solar_cell_0.5_μm_thick_by_direct_absorption_percent": 0.0}, "ground_state": {"method": "r²SCAN+rVV10", "program": "dft", "energy_above_hull_meV_per_atom": 191, "magnetic_order": "none"}, "notes_on_the_results": {"notes": ["Every transition is moved up by 0.98 eV, which makes the least direct gap 4.63 eV, as in HSE06. The band gap in HSE06 is 4.60 eV, and without phonons nothing is absorbed between the two.", "The transition across r²SCAN+rVV10's least direct gap, at the zone-boundary point k = (0, 0, 0.5), is forbidden or nearly so: its Kane energy 2|p|²/m is under 0.01 eV. The first transition at that point whose mean Kane energy is 1 eV or more lies 0.52 eV higher.", "Some polarisation reaches 1 per μm at 4.64 eV, and at 4.84 eV all of them do, a spread of 0.20 eV. The first polarisation lies at 28° from a and the last at 48° from b, 81° apart.", "Up to 12 eV, the mean ε₂, smoothed by 0.1 eV, has 5 peaks, of which the lowest in energy and the most prominent are 5.1 at 5.6 eV, 4.1 at 6.6 eV, 1.2 at 9.3 eV and 1.2 at 10.2 eV."]}, "run_times": {"this_property": ["HSE06 single point with band energies (72 atoms, 12 k-points, bands at 6 k-points): 48 s on 32 vCPUs (Intel Xeon).", "r²SCAN+rVV10 single point with independent-particle optics (72 atoms, 30 k-points, 292 bands, k·p interpolation between the k-points): 38 s on 16 vCPUs (AMD EPYC).", "r²SCAN+rVV10 single point with independent-particle optics (72 atoms, 30 k-points, 1 k-point for the optics, 107 empty bands): 73 s on 16 vCPUs (Intel Xeon).", "Together these used 55 vCPU-minutes."]}}